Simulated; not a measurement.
{"formula": "C12H8Cl2O9Pb2S2", "space_group": "P-1", "property": "point defect", "of": {"defect": "O vacancy", "site": ["O", "2i", 0.4575, 0.1616, 0.347]}, "method": {"name": "r²SCAN+rVV10 supercell at one k-point, searched from several starting structures in PBEsol, corrected for its size, and set against HSE06's band edges", "program": "VASP 6.6.1, with our DFT code for the band edges and the permittivity, and pydefect 0.10.1 for the correction", "known_error": "Seven anion vacancies' levels were 0.6 eV from measured ones on average; formation energies were 0.5 eV off for Schottky and Frenkel pairs, nearly all in halides, and a like calculation of neutral oxygen vacancies was 0.8 eV off."}, "notes": ["Only the nearest neighbours are listed, so longer bonds may be left out.", "The remaining notes are on the crystal's structure and ground state.", "The gap in r²SCAN+rVV10 is typically 20 to 30% too narrow, by our tests.", "With spin–orbit coupling a gap in r²SCAN+rVV10 is usually too narrow, so it needn't be nearer the real one than the gap without."], "caution": "Some of these results are doubtful; see the notes after them.", "structure": {"cell": {"a": 7.096, "b": 10.47, "c": 12.307, "alpha": 93.69, "beta": 89.66, "gamma": 110.59}, "sites": [["Pb", "2i", 0.1793, 0.4002, 0.4603], ["Pb", "2i", 0.1998, 0.9329, 0.4284], ["H", "2i", 0.0975, 0.6672, 0.2128], ["H", "2i", 0.0766, 0.4003, 0.9659], ["H", "2i", 0.127, 0.2624, 0.0797], ["H", "2i", 0.2224, 0.2577, 0.269], ["H", "2i", 0.3909, 0.5985, 0.2841], ["H", "2i", 0.3986, 0.0946, 0.8853], ["H", "2i", 0.4942, 0.4909, 0.2745], ["H", "2i", 0.4934, 0.763, 0.8386], ["C", "2i", 0.0301, 0.1849, 0.1295], ["C", "2i", 0.0327, 0.426, 0.7981], ["C", "2i", 0.0351, 0.9162, 0.6947], ["C", "2i", 0.0828, 0.1831, 0.2374], ["C", "2i", 0.0989, 0.5063, 0.709], ["C", "2i", 0.13, 0.4642, 0.8984], ["C", "2i", 0.1442, 0.9142, 0.9142], ["C", "2i", 0.2079, 0.0166, 0.7433], ["C", "2i", 0.2641, 0.0161, 0.8514], ["C", "2i", 0.2694, 0.6271, 0.7264], ["C", "2i", 0.2948, 0.5857, 0.9133], ["C", "2i", 0.3654, 0.6685, 0.8279], ["O", "2i", 0.0163, 0.0839, 0.4096], ["O", "2i", 0.0071, 0.469, 0.6122], ["O", "2i", 0.2236, 0.2225, 0.6324], ["O", "2i", 0.2118, 0.7542, 0.5619], ["O", "2i", 0.3664, 0.501, 0.2903], ["O", "2i", 0.4121, 0.0782, 0.5667], ["O", "2i", 0.4333, 0.6237, 0.5394], ["O", "2i", 0.4575, 0.1616, 0.347], ["O", "2i", 0.4681, 0.7712, 0.2732], ["S", "2i", 0.3521, 0.1477, 0.6635], ["S", "2i", 0.3728, 0.7198, 0.6134], ["Cl", "2i", 0.2114, 0.9122, 0.0496], ["Cl", "2i", 0.4131, 0.6332, 0.0398]], "relaxed_in": "r²SCAN+rVV10", "starting_structure": "a measured one from the Crystallography Open Database"}, "values": {"stable_charges": null, "transition_levels": null, "formation_energy_with_fermi_level_at_valence_band_top_eV": null, "formation_energy_with_fermi_level_in_mid_gap_eV": null}, "ground_state": {"method": "r²SCAN+rVV10", "program": "our DFT code", "energy_above_hull_meV_per_atom": 245, "magnetic_order": "none"}, "notes_on_the_results": {"notes": ["Charges from +2 to −4 were calculated, in a supercell of 140 atoms whose images lie 10.5 Å apart. There, at one mean-value k-point, away from Γ, VASP relaxed 15 defect structures with PBEsol, and then, with r²SCAN+rVV10, the best at each charge that the defect held. A relaxation stops, often at its first step in the second functional, once it is predicted to gain under 4 meV more in the first or 8 meV in the second, and that gain is counted. One that runs out of steps may have up to 50 meV left. The size correction (after Kumagai and Oba) uses a static permittivity of 5.4 to 8.4 by axis. Of three sites it is on the one that is lowest at a charge of 0, by 0.22 and 0.86 eV in PBEsol. Its other charges were started only there, and on another site its levels may differ. Of the nine sites that O has, only three were calculated.", "The band edges are HSE06's, by our DFT code, 4.0 eV apart. Aligned by the mean electrostatic potential, HSE06's valence-band top lies 0.36 eV below r²SCAN+rVV10's, and its conduction-band bottom 0.37 eV above r²SCAN+rVV10's, whose gap is 3.29 eV with the supercell's settings. These values leave out spin–orbit coupling, which narrows the ground state's gap by 0.20 eV. Unless it is said below, a deep level stays put while those edges move, so its depth changes by that edge's shift.", "The defect's levels aren't settled, since at a charge of −4 the whole cell rearranged.", "The study goes on without counting those runs of the defect, so none of the numbers below is settled. That leaves no calculated state at a charge of −4, though one there may be stable. It may lie far lower, so any formation energy below may be far too high, and any charge beyond those that were calculated is a guess. As the Fermi level rises through the gap, the defect's charge goes from 0 to −1, then −2. (0/−1) lies 3.47 eV above the valence-band top and 0.56 eV below the conduction-band bottom. (−1/−2) lies 3.57 eV above the valence-band top and 0.46 eV below the conduction-band bottom.", "At a charge of 0, its nearest S (at first 1.45 Å away) moves about 0.05 Å inwards. At a charge of −1, with one unpaired electron and 52% of the atoms' spin on one Pb, its nearest S (at first 1.45 Å away) moves about 0.05 Å inwards. At a charge of −2, one Pb atom nearby moves 1.1 Å towards the site, and then has 4 O at 2.42 to 2.71 Å, while one other Pb atom moves 0.7 Å.", "Formation energy, not settled: 0.64 eV with the Fermi level in mid-gap (0.64 eV at the valence-band top and −0.39 eV at the conduction-band bottom), with a chemical potential, counted from the element at 0 K, of −2.08 eV for O, in equilibrium with elemental C, solid CO₂ from the Materials Project and solid H₂O from the Materials Project. By these energies the crystal can't form from Cl₂, H₂ and O₂ at 1000 K and 1 bar (−1.20 eV for Cl, −0.71 eV for H and −1.10 eV for O), so, of the growths that its competing phases allow, the one that needs the least of those gases is taken, whether or not it is the best. Where the energy is below zero, the defect would form until it had moved the Fermi level. These energies put the crystal 246 meV per atom above its competing phases of other formulas, so it is taken as level with them, which narrows the chemical potentials' range or fixes them.", "At a charge of −1 the defect can capture a hole from the valence-band top, which frees 3.47 eV. Its luminescence isn't settled, since its levels aren't, so these numbers are only for information. The atoms then move, by 9.1 amu^½ Å in mass-weighted distance, and give 1.09 eV to phonons, so the emission peaks at 2.38 eV. Of that relaxation, 0.22 eV is the correction for the cell's size, mostly for the ions' polarisation beyond it. The motion and its forces are only those within the cell. By the forces that set off that motion, the phonons' mean energy is 38 meV, and so the Huang–Rhys factor is 29. That makes the band 0.48 eV wide at half its height in the cold, and 0.60 eV at 300 K. The two states' parabolas cross 1.3 eV up, which is the classical barrier to capture without light. Any error in HSE06's gap passes into these energies.", "At a charge of −4 at least one starting structure didn't settle, or rearranged the whole cell, and is left out.", "These further numbers aren't settled. A state at a charge of −4 isn't counted, since the whole cell rearranged. If it is counted, then by r²SCAN+rVV10's own states, at 0, −1, −2, −3 and −4, the uncounted state at a charge of −4 misses being stable by 1.42 eV. A carrier in a wide orbital is counted from its band edge there, and moves with it from r²SCAN to HSE06. The energy of so spread an electron depends on the cell. At its one k-point, the perfect crystal's lowest empty level lies 0.05 eV above the conduction-band bottom.", "The remaining notes are on the crystal's structure and ground state.", "Its volume ends 5% smaller than in the measured structure from which it began. The calculation leaves out thermal and zero-point expansion.", "The ground state's band edges weren't searched for again with spin–orbit coupling, so its gap with that may be too wide."]}, "run_times": {"this_property": ["Our DFT code, r²SCAN single point, 2 runs (70 atoms): 18 s (12 k-points) and 22 s (60 k-points) on 16 vCPUs.", "Our DFT code, r²SCAN single point with band energies, 4 runs (70 atoms): from 11 s (12 k-points, bands at 15 k-points) to 29 s (12 k-points, bands at 69 k-points) on 16 vCPUs (AMD EPYC), summing to 76 s.", "Our DFT code, HSE06 single point with band energies (70 atoms, 8 k-points, bands at 1 k-point): 5.9 min on 32 vCPUs (Intel Xeon).", "Our DFT code, r²SCAN DFPT Γ-point phonons, permittivity and Born charges with their ground state (70 atoms, 12 k-points, further k-points of its own for the field's response): 3.8 min on 16 vCPUs (AMD EPYC).", "pydefect, finite-size charge corrections, 18 runs: 2 to 3 s each on 4 vCPUs, summing to 43 s.", "Its runs, timed or not, include those on the perfect crystal, and any on an element, but not those behind its hull of competing phases."]}}